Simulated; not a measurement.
{"formula": "BaBiSe3", "space_group": "C2/m", "property": "effective masses", "method": {"name": "r²SCAN+rVV10 without spin–orbit coupling or phonons, as the bare bands' conductivity masses, averaged over each edge's carriers at 300 K", "program": "The DFT code and BoltzTraP2 26.3.1", "known_error": "Without spin–orbit coupling, masses in compounds of Tl, Pb, Bi, Po or At can be far off, and in our tests on two lead chalcogenides were about four times the measured ones or more."}, "notes": ["A carrier's mass is the harmonic mean over directions.", "The distance to the next band is the least at one k-point, among the states within 0.1 eV of the edge.", "Spin–orbit coupling on its heavy atoms can change the masses markedly.", "Coordinates of k are in the reciprocal axes of the conventional cell.", "The remaining notes are on the crystal's structure and ground state.", "Without spin–orbit coupling, the gap in r²SCAN+rVV10 of a compound of Pb, Bi or Po can be far wider than the real one, as it is in PbTe and Bi₂Te₃.", "With spin–orbit coupling a gap in r²SCAN+rVV10 is usually too narrow, so it needn't be nearer the real one than the gap without."], "values": {"electron_mass_mₑ": 0.19, "electron_masses_by_direction_mₑ": {"along b": 0.066, "at 4° from the normal to the bc plane": 1.7, "at 4° from c": 3.2}, "electron_density_of_states_mass_mₑ": 1.2, "effective_density_of_conduction_states_at_300_K_per_cm3": 3.1e+19, "conduction_bottom_at": "near k = (0.97, 0.47, −0.47)", "distance_to_the_next_conduction_band_eV": 0.41, "hole_mass_mₑ": 0.4, "hole_masses_by_direction_mₑ": {"along b": 0.18, "at 9° from c": 1.0, "at 9° from the normal to the bc plane": 1.3}, "hole_density_of_states_mass_mₑ": 1.6, "effective_density_of_valence_states_at_300_K_per_cm3": 5e+19, "valence_top_at": "near k = (0.18, 0.57, −0.25)", "distance_to_the_next_valence_band_eV": 0.26}, "structure": {"cell": {"a": 15.384, "b": 5.85, "c": 8.028, "beta": 111.49}, "sites": [["Ba", "4i", 0.1132, 0, 0.3294], ["Bi", "4i", 0.3412, 0, 0.1103], ["Se", "4i", 0.1382, 0, 0.9246], ["Se", "4i", 0.3378, 0, 0.4386], ["Se", "4i", 0.4592, 0, 0.8389]], "relaxed_in": "r²SCAN+rVV10", "starting_structure": "a calculated one from the Alexandria database"}, "ground_state": {"method": "r²SCAN+rVV10", "program": "dft", "energy_above_hull_meV_per_atom": 112, "magnetic_order": "none"}, "notes_on_the_results": {"notes": ["The remaining notes are on the crystal's structure and ground state.", "The crystal lies 112 meV per atom above another structure of this formula, one from Alexandria in space group P2_12_12_1."]}, "run_times": {"this_property": ["r²SCAN+rVV10 single point with band energies, 5 runs (10 atoms, 36 k-points): from 13 s (bands at 58 k-points) to 41 s (bands at 320 k-points) on 16 vCPUs (Intel Xeon), summing to 2.0 min.", "r²SCAN+rVV10 single point with band energies, 2 runs (10 atoms, 36 k-points): 16 s (bands at 2 k-points) and 24 s (bands at 26 k-points) on 4 vCPUs (Intel Xeon).", "BoltzTraP2, band interpolation and Boltzmann transport (10 atoms, 4 bands, 572 irreducible k-points): 31 s on 4 vCPUs (Intel Xeon).", "Together these used 37 vCPU-minutes."]}}